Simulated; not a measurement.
{"formula": "Nb4VS8", "space_group": "P6_3/mmc", "property": "vacancy", "of": {"defect": "Nb vacancy", "site": ["Nb", "2b", 0, 0, 0.25], "ends_as": "V on Nb's site beside a vacancy of V", "charge": 0}, "method": {"name": "r²SCAN supercell, relaxed in a fixed cell", "program": "dft", "known_error": "In 25 pure metals the vacancy's energy was 0.3 eV from the measured one on average and up to 1.1 eV off; no alloy or metallic compound was checked, and of magnetic compounds only two oxides, whose O vacancies were 0.3 and 0.9 eV too high."}, "notes": ["It is in a ferromagnetic supercell of 78 atoms that repeats every 11.6 Å.", "In the compound the chemical potential of Nb is at most its element's, and wherever it is lower, the vacancy costs less by as much.", "An element's sites are numbered in the order in which the structure lists them.", "The remaining notes are on the crystal's structure and ground state.", "Without a U, r²SCAN can turn an insulating sulfide or selenide with moments into a metal, as r²SCAN did GaV₄S₈ in our tests, though most such metals had no gap in HSE06 either.", "r²SCAN can give a metal moments that are too large, or that the real one lacks, and can choose the wrong order."], "caution": "The crystal's structure or ground state is in some doubt; see the notes after the results.", "values": {"formation_energy_with_its_atom_put_in_its_element_eV": 3.99, "the_same_with_no_atom_moved_eV": 6.11, "element_as": "bcc Nb (space group Im-3m)", "change_of_net_moment_muB": -3.5}, "structure": {"cell": {"a": 6.685, "c": 12.232}, "sites": [["Nb", "2b", 0, 0, 0.25], ["Nb", "6h", 0.4947, 0.9894, 0.25], ["V", "2a", 0, 0, 0], ["S", "4f", "1/3", "2/3", 0.1208], ["S", "12k", 0.1661, 0.3322, 0.6224]], "relaxed_in": "r²SCAN", "starting_structure": "a calculated one from the Materials Project"}, "ground_state": {"method": "r²SCAN", "program": "dft", "energy_above_hull_meV_per_atom": 0, "magnetic_order": "ferromagnetic", "kind_of_order_is_decided_in_this_method": false}, "notes_on_the_results": {"notes": ["Of the sites that DFT relaxed, the cheapest is Nb1.", "Relaxing moves the nearest atoms: 6 S by 0.08 Å inwards. One V atom moves into the empty site and leaves its own, so the defect is an antisite beside a vacancy of V. The distances that shorten by 0.4 Å or more, to under 3.6 Å, are 3 S–V from 5.00 to 2.41 Å, 1 V–V from 6.12 to 3.08 Å and 6 Nb–V from 4.53 to 3.35 Å.", "A learned potential (PET-OMat) gave DFT its first guesses, and found no other low minimum by pushing the atoms around this vacancy. The potential also relaxed nearby atoms of other elements into the empty site. Only its lowest result was a further starting structure for DFT, with one V moved in from 3.1 Å away. That led to the lowest form. No run began with a new bond between the anions around the site that the V left, which might lower the form with the moved V. A form with the site still empty could persist behind a barrier, which wasn't calculated. Such a starting structure might lower another site too. Such a search can miss a still lower form. Also relaxed: Nb2 from its first guess, 1.39 eV higher (its largest move is S's 0.14 Å); another Nb2 from its first guess, 1.39 eV higher (its largest move is S's 0.15 Å); Nb1 from its first guess, 1.69 eV higher (its largest move is V's 0.15 Å); Nb2 from a pushed guess, 1.70 eV higher; another Nb2 from a pushed guess, 1.70 eV higher. Part of that comparison is only on the relaxation's coarser k-points.", "The remaining notes are on the crystal's structure and ground state.", "The magnetic order is undecided, since the lowest states are too close to rank with confidence."]}, "run_times": {"this_property": ["The learned potential PET-OMat, relaxations of a supercell with a vacancy (77 atoms, 3 defect positions): 35 s on 16 vCPUs (AMD EPYC).", "r²SCAN relaxation in a fixed cell, 5 runs (77 atoms, 16 k-points, spin-polarised): from 83 s (5 steps) to 2.2 min (6 steps) on 16 vCPUs (AMD EPYC), summing to 9.0 min.", "r²SCAN single point, 5 runs (spin-polarised): from 13 s (26 atoms, 48 k-points) to 75 s (77 atoms, 16 k-points) on 16 vCPUs (AMD EPYC), summing to 4.1 min.", "r²SCAN relaxation in a fixed cell, 3 runs (16 k-points, spin-polarised): from 5.0 min (77 atoms, 4 steps) to 12 min (78 atoms, 5 steps) on 16 vCPUs (Intel Xeon), summing to 27 min.", "r²SCAN single point, 2 runs (77 atoms, spin-polarised): 1.9 min (16 k-points) and 13 min (5×5×5 k-mesh) on 16 vCPUs (Intel Xeon).", "r²SCAN single point (77 atoms, 5×5×5 k-mesh, spin-polarised): 13 min on 32 vCPUs (Intel Xeon).", "r²SCAN single point (77 atoms, 16 k-points, spin-polarised): 5.3 min on 4 vCPUs (Intel Xeon).", "Together these used 22 vCPU-hours.", "Its runs, timed or not, include those on the perfect crystal, but not any shared ones behind its element's energy.", "Besides those, the learned potential PET-OMat, relaxations with an atom of another element moved into the empty site: 8 min on 16 vCPUs (Intel Xeon), for 64 vacancies at once."]}}